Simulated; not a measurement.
{"formula": "BaLaAgTe2Se", "space_group": "Cmcm", "property": "Bader charges", "method": {"name": "r²SCAN+rVV10, with Bader's analysis of the density", "program": "our DFT code", "known_error": "In our tests on over 100 crystals, our DFT code's and VASP's mean charges of an element differed by 0.01 e in the median, and by about 0.3 e at most, in perchlorates, where our DFT code's match a calculation with all the electrons."}, "notes": ["A Bader charge is not an oxidation state: in a salt it's usually smaller, and in an alloy it also counts how the atoms share the space.", "Our own script averages the atoms' charges, and gives any maximum of the density on a bond between two like atoms of a non-metal or metalloid to those atoms.", "The values leave out spin–orbit coupling.", "The remaining notes are on the crystal's structure and ground state.", "r²SCAN+rVV10 puts Cu's and Ag's filled d levels too high, so such a compound's gap is typically 0.6 to 1.1 eV too narrow, and can close.", "With spin–orbit coupling a gap in r²SCAN+rVV10 is usually too narrow, so it needn't be nearer the real one than the gap without."], "values": {"mean_charges_e": {"Ag": 0.07, "Ba": 1.44, "La": 1.76, "Te": -1.08, "Se": -1.11}, "mean_basin_volumes_Å3": {"Ag": 22.4, "Ba": 28.2, "La": 22.4, "Te": 43.0, "Se": 32.2}}, "structure": {"cell": {"a": 4.563, "b": 14.907, "c": 11.25}, "sites": [["Ag", "4c", 0, 0.4738, 0.25], ["Ba", "4c", 0, 0.7347, 0.25], ["La", "4a", 0, 0, 0], ["Te", "8f", 0, 0.3538, 0.0596], ["Se", "4c", 0, 0.0745, 0.25]], "relaxed_in": "r²SCAN+rVV10", "starting_structure": "a calculated one from the Open Quantum Materials Database"}, "ground_state": {"method": "r²SCAN+rVV10", "program": "our DFT code", "energy_above_hull_meV_per_atom": 0, "magnetic_order": "none"}, "run_times": {"this_property": ["Our DFT code, r²SCAN+rVV10 single point with Bader charges (12 atoms, 120 k-points): 42 s on 4 vCPUs (AMD EPYC)."]}}